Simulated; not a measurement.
{"formula": "CdZnO2", "space_group": "Pna2_1", "property": "Pockels effect", "method": {"name": "r²SCAN perturbation theory for χ⁽²⁾, the Raman tensors, the Born charges and the vibrations at Γ, in a clamped cell at 0 K and at low optical frequency", "program": "The DFT code, with our own scripts for combining those by Veithen, Gonze and Ghosez's formula", "known_error": "The error of these figures isn't known, since our tests against measurement counted no such run."}, "notes": ["r²SCAN can make the gap of an oxide of Zn far too narrow and the electrons' response too large, as in our tests it made ZnO's d₃₃ three times what Zu et al. (arXiv:2304.14532) measured.", "The remaining notes are on the crystal's structure and ground state.", "The gap of an oxide of Zn, Cd, In or tetravalent Sn in r²SCAN is often half the real one."], "caution": "Some of these results are doubtful; see the notes after them.", "structure": {"cell": {"a": 5.896, "b": 6.891, "c": 5.452}, "sites": [["Cd", "4a", 0.0898, 0.1229, 0], ["Zn", "4a", 0.0765, 0.6266, 0.0028], ["O", "4a", 0.0614, 0.6076, 0.3634], ["O", "4a", 0.1004, 0.1423, 0.4069]], "relaxed_in": "r²SCAN", "starting_structure": "a calculated one from the Alexandria database"}, "values": {"largest_r_pm_per_V": null, "largest_n3r_pm_per_V": null, "largest_n3r_over_the_permittivity_along_the_field_pm_per_V": null}, "ground_state": {"method": "r²SCAN", "program": "dft", "energy_above_hull_meV_per_atom": 41, "magnetic_order": "none"}, "notes_on_the_results": {"notes": ["This run failed a check, so its figures are only in these notes, as calculated, and aren't given as values. In r²SCAN the least direct gap is only 0.48 eV, under our limit of 0.7 eV, below which a response of third order depends strongly on the gap, and may not be converged.", "The electrons' response keeps r²SCAN's own gap, which is about 0.5 eV on its k-mesh, though a mesh can miss the band edges. The cell is clamped, as above its acoustic resonances, so the part that a piezoelectric strain adds is left out.", "r in pm/V, with its electrons' and its ions' parts in brackets, and x, y and z along a, b and c: r₃₃ = +6.09 (+10.7, −4.57), r₁₃ = −5.86 (−6.31, +0.45), r₅₁ = −5.48 (−6.42, +0.94), r₂₃ = −4.80 (−5.22, +0.42), r₄₂ = −4.60 (−5.40, +0.80), and symmetry gives the rest.", "The largest coefficient for any polarisation of the light and direction of the field is 6.09 pm/V, for light polarised along c and a field along c. The clamped permittivity along that field is 11.6.", "Of that coefficient, taken as positive, the electrons give +10.7 pm/V and the ions −4.57. The ions' largest part comes from the vibration at 333 cm⁻¹ (−3.50 pm/V, with its kinetic energy 85% on O).", "The electrons' refractive index n at low frequency is 2.414 for light polarised along a, 2.433 along b and 2.393 along c. A field E changes the refractive index n by −n³rE/2.", "The product n³r reaches 83.4 pm/V, for about the same light and field as r.", "The ratio of n³r to the clamped permittivity along the field reaches 7.18 pm/V, for about the same light and field as r.", "The remaining notes are on the crystal's structure and ground state.", "Learned potentials relaxed some other structures of this formula and put them higher, and DFT didn't calculate them, so one may still be lower."]}, "run_times": {"this_property": ["r²SCAN DFPT Raman tensors and χ⁽²⁾ with their ground state (16 atoms, 80 k-points, 720-point k-mesh for the density and further k-points of its own for the field's response): 16 min on 16 vCPUs (Intel Xeon).", "r²SCAN DFPT Γ-point phonons, permittivity and Born charges with their ground state (16 atoms, 160 k-points, further k-points of its own for the field's response): 6.5 min on 16 vCPUs (AMD EPYC).", "Together these used 6.0 vCPU-hours."]}}